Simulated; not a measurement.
{"formula": "Cs3Pm2BiS6", "space_group": "C2/m", "property": "orbital make-up of the electronic states", "method": {"name": "r²SCAN+rVV10, with Löwdin's projections of the states", "program": "our DFT code", "known_error": "In our tests on 61 crystals, our DFT code and VASP agreed within 0.05 eV on a centre and 1 point on a share nine times in ten, but another choice of orbitals often changes a share by 10 to 60% of itself, and typically moves a centre by 0.1 eV, or by 0.3 for an early metal's d and 0.7 for a metal's p."}, "notes": ["Our DFT code projects the states on free atoms' orbitals, made orthogonal by Löwdin's method, and our own script averages over energy, so counts and shares are approximate.", "A shell's centre is the mean energy of the middle 80% of its filled states, over all its element's atoms, and its marks are the means around their 10% and 90% points. Its count includes its share of the bonds, so a formally empty shell has one too.", "Energies are from the valence-band top, and states are counted down to −17 eV. A shell may have gaps between its marks, so its centre is a mean and needn't be a level. Weight in a distant band can pull a mark far out, and the centre too.", "The shares of the highest filled and the lowest empty state are means over any states that are degenerate with them. Those within 0.3 eV can differ, since a flatter band nearby can outweigh that state.", "The empty d shell of Cs isn't projected on, so the other atoms' shares take in part of that weight.", "The d shell of Pm is wide enough to take in part of the neighbours' states, so its weight in the filled states can be too high.", "These states are calculated without spin–orbit coupling, which would split Bi 6p and Cs 5p.", "The remaining notes are on the crystal's structure and ground state.", "Pm is calculated as trivalent, with its 4f electrons held in the core, so their moment and levels are left out. Its PAW file is pslibrary's, regenerated with an added f projector that was set by agreement with VASP.", "The gap in r²SCAN+rVV10 is usually too narrow, but the 4f levels that are left out, above all Pr's and Tb's, can really lie inside a wide gap, and make the real one narrower still.", "The ground state's values with spin–orbit coupling are our DFT code's without it, plus the changes that VASP finds in r²SCAN, since our DFT code can't add it with our PAW files that hold 4f electrons in the core."], "caution": "Some of these results are doubtful; see the notes after them.", "values": {"filled_shells": {"Cs 5p": {"electrons_per_atom": 6.0, "centre_eV": -7.96, "lower_mark_eV": -8.5, "upper_mark_eV": -7.7}, "Pm 5d": {"electrons_per_atom": 1.8, "centre_eV": null, "lower_mark_eV": null, "upper_mark_eV": -0.8}, "Bi 6s": {"electrons_per_atom": 2.0, "centre_eV": -9.4, "lower_mark_eV": -12.4, "upper_mark_eV": -2.3}, "Bi 6p": {"electrons_per_atom": 2.1, "centre_eV": null, "lower_mark_eV": null, "upper_mark_eV": -2.2}, "S 3p": {"electrons_per_atom": 4.9, "centre_eV": -1.35, "lower_mark_eV": -2.8, "upper_mark_eV": -0.4}}, "shares_within_0.3_eV_of_the_valence_band_top_percent": {"S 3p": 79, "Bi 6s": 10, "Pm 5d": 7, "the rest": 3}, "shares_within_0.3_eV_of_the_conduction_band_bottom_percent": {"Pm 5d": 53, "S 3p": 7, "Bi 6p": 1, "the rest": 40}, "shares_of_the_highest_filled_state_percent": {"S 3p": 82, "Bi 6s": 10, "Pm 5d": 5, "the rest": 3}, "shares_of_the_lowest_empty_state_percent": {"Pm 5d": 51, "S 3p": 6, "the rest": 43}}, "structure": {"cell": {"a": 7.227, "b": 12.518, "c": 8.39, "beta": 106.69}, "sites": [["Cs", "2a", 0, 0, 0], ["Cs", "4g", 0, 0.3345, 0], ["Pm", "4h", 0, 0.1668, 0.5], ["Bi", "2d", 0, 0.5, 0.5], ["S", "4i", 0.228, 0, 0.6883], ["S", "8j", 0.2303, 0.3326, 0.6887]], "relaxed_in": "r²SCAN+rVV10", "starting_structure": "a calculated one from the Alexandria database"}, "ground_state": {"method": "r²SCAN+rVV10", "program": "our DFT code", "energy_above_hull_meV_per_atom": 0, "magnetic_order_without_4f_moments": "none"}, "notes_on_the_results": {"notes": ["Part of Pm 5d lies far down, among the s bands, which pull its lower mark down to −11.1 eV, and can pull its centre too, which comes out at −2.72 eV, so neither is given as a value.", "Part of Bi 6p lies far down, among the s bands, which pull its lower mark down to −10.9 eV, and can pull its centre too, which comes out at −3.59 eV, so neither is given as a value.", "The highest energy at which Cs 5p holds most of the states is −7.56 eV, and the next band begins 4.35 eV above that.", "The rest of the states lies in shells that aren't named, such as most elements' outer s, or in no orbital, as between the atoms. At the conduction-band bottom it is so large that the named shells are a poor description. Most metals' empty p shells aren't projected on, so their neighbours' counts and shares take in part of that weight."]}, "run_times": {"this_property": ["Our DFT code, r²SCAN+rVV10 single point with density of states (12 atoms, 48 k-points, 567-point k-mesh for the density of states): 41 s on 16 vCPUs (Intel Xeon)."]}}